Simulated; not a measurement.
{"formula": "PbCrO4", "space_group": "P2_1/c", "property": "relaxed structure and ground state", "method": {"name": "r²SCAN", "program": "dft", "spin_orbit_shift_from": {"band gap": "r²SCAN+SOC", "formation energy": "r²SCAN+SOC"}, "in_general": "The crystal is relaxed with density functional theory in a plane-wave PAW code, using r²SCAN, a meta-GGA functional, with spin. DFT starts from a learned potential's guess (PET-MAD or PET-OMat) where that lies near the starting structure, and from the starting structure too where the guess goes far. A few collinear magnetic orders are tried wherever a moment survives, and the relaxation keeps the starting symmetry unless such an order lowers it. All this is at 0 K, for perfectly ordered crystals, without zero-point energy, spin–orbit coupling, a Hubbard U or long-range dispersion forces."}, "values": {"volume_Å3_per_atom": 14.69, "density_g_per_cm3": 6.09, "formation_energy_eV_per_atom": -1.765, "cohesive_energy_eV_per_atom": 4.71, "band_gap_eV": 2.06, "least_direct_gap_eV": 2.14, "formation_energy_with_spin_orbit_eV_per_atom": -1.704, "band_gap_with_spin_orbit_eV": 1.99, "magnetic_order": "none"}, "structure": {"cell": {"a": 6.805, "b": 7.437, "c": 8.741, "beta": 127.18}, "sites": [["Pb", "4e", 0.1803, 0.1406, 0.2825], ["Cr", "4e", 0.3206, 0.6649, 0.2013], ["O", "4e", 0.1437, 0.6556, 0.6267], ["O", "4e", 0.1936, 0.509, 0.2486], ["O", "4e", 0.3472, 0.5995, 0.0333], ["O", "4e", 0.3983, 0.2113, 0.1125]], "relaxed_in": "r²SCAN", "starting_structure": "a measured one from the Crystallography Open Database", "before_relaxation": {"space_group": "P2_1/c", "cell": {"a": 6.799, "b": 7.438, "c": 8.727, "beta": 127.11}, "sites": [["Pb", "4e", 0.1756, 0.1455, 0.2787], ["Cr", "4e", 0.3192, 0.6636, 0.2011], ["O", "4e", 0.1355, 0.6575, 0.6245], ["O", "4e", 0.1964, 0.5042, 0.2538], ["O", "4e", 0.3437, 0.5999, 0.0295], ["O", "4e", 0.396, 0.2141, 0.1141]]}}, "measured": ["Measured at an unlisted temperature: a = 6.799 Å, b = 7.438 Å, c = 8.727 Å and β = 127.11° (Effenberger and Pertlik, Zeitschrift für Kristallographie, 1986; COD 9015975). The relaxed volume is 0.1% larger. In the measured cell, the relaxed fractional coordinates put every atom within 0.06 Å of its measured place."], "notes_on_the_results": {"notes": ["Relaxed PbCrO₄: space group P2_1/c, 24 atoms in the primitive cell, 14.69 Å³ per atom, 6.09 g/cm³", "Neighbours: Pb has 8 O at 2.51 to 2.85 Å [1 more O at 3.15 Å]. Cr has 4 O at 1.63 to 1.66 Å [CrO₄ tetrahedron, angles 105 to 112°]. O1 has 1 Cr at 1.65 Å and 2 Pb at 2.52 and 2.85 Å. O2 has 1 Cr at 1.64 Å and 2 Pb at 2.58 and 2.76 Å. O3 has 1 Cr at 1.66 Å and 2 Pb at 2.51 and 2.60 Å. O4 has 1 Cr at 1.63 Å and 2 Pb at 2.56 and 2.71 Å. The shortest Pb–Cr distance is 3.32 Å.", "Formation energy: −1.765 eV per atom, from fcc Pb (space group Fm-3m), antiferromagnetic bcc Cr (space group Im-3m) and O₂ molecules.", "Magnetism: no moments survive from a start with parallel spins.", "Band gap (r²SCAN): 2.06 eV, indirect, from a point near k = (0.45, 0, −0.29) to the zone-boundary point k = (0.5, 0, 0). At their nearest, the two edges' k-points lie 0.30 Å⁻¹ apart. The least direct gap is 2.14 eV, at a point near k = (0.48, 0.01, −0.17). Here k is in the reciprocal axes of the conventional cell.", "Band gap in r²SCAN, with spin–orbit coupling: 1.99 eV, against 2.06 eV without it. With it the least direct gap is 2.06 eV.", "In r²SCAN the coupling raises the formation energy by 0.061 eV per atom, to −1.704."]}, "run_times": {"this_calculation": ["The learned potential PET-OMat, first guess at the structure, which DFT may not use (24 atoms): 9 s on 4 vCPUs (AMD EPYC).", "r²SCAN single point, 2 runs (24 atoms): 17 s (3×3×3 k-mesh) and 4.3 min (36 k-points, spin-polarised) on 4 vCPUs.", "r²SCAN relaxation (24 atoms, 36 k-points, 14 steps): 6.2 min on 4 vCPUs (Intel Xeon Platinum 8488C).", "r²SCAN relaxation (24 atoms, 120 k-points, 2 steps): 5 s on one H100 GPU.", "r²SCAN single point with band energies (24 atoms, 36 k-points, bands at 90 k-points): 4 s on one H100 GPU.", "r²SCAN single point with band energies, 2 runs (24 atoms, 36 k-points): 19 s (bands at 15 k-points) and 90 s (bands at 59 k-points) on 4 vCPUs (Intel Xeon).", "r²SCAN+SOC single point with band energies (24 atoms, 3×3×3 k-mesh, bands at 16 k-points): 6.8 min on 4 vCPUs (Intel Xeon 6975P-C).", "Together these used 78 vCPU-minutes and 9 s of an H100."]}}